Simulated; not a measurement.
{"formula": "FeSc(AsO4)2", "space_group": "I-4m2", "property": "dielectric response", "method": {"name": "r²SCAN+U (U = 2.5 eV on Fe) finite displacements for the vibrations and the Born charges, by forces and Berry phases, and HSE06 perturbation theory for the electronic permittivity, at 0 K, in its magnetic order and averaged over that order's domains", "program": "dft", "known_error": "In our tests of this method on magnetic insulators in which HSE06 gave a value, most of them with a U, the electronic permittivity was typically 5% from the measured one (12 crystals, whose mean errors reached 10%), and the static one typically 7% (15, many measured at room temperature, whose mean errors reached 21%)."}, "notes": ["Perturbation theory here doesn't take r²SCAN with spin, so the electronic permittivity is HSE06's, on the same structure.", "The indices and the reflectance, at normal incidence, hold well below the gap and above the vibrations, and the polarisability is by Clausius and Mossotti's relation. A single permittivity is a mean over directions, and the single index and the reflectance follow from the mean electronic permittivity. The principal indices are listed lowest first, and the birefringence is their spread.", "Tensors have x along a and y in the plane of a and b, and a Born tensor is that of the atom at its site's listed position, with a row for each direction of the field. An element's sites are numbered in the structure's order.", "The listed frequencies are harmonic, at Γ and transverse, with each degenerate set given once. Stability away from Γ wasn't calculated.", "The static permittivity is for a cell that keeps its shape, so it leaves out any part from a piezoelectric strain.", "The remaining notes are on the crystal's structure and ground state.", "In our tests on oxides, the gap in r²SCAN with a U missed measured ones by 0.5 eV on average, and was about as often too wide as too narrow.", "r²SCAN+U can choose the wrong magnetic order, or give one to a crystal that really has none."], "structure": {"cell": {"a": 6.626, "c": 6.107}, "sites": [["Fe", "2a", 0, 0, 0], ["Sc", "2c", 0, 0.5, 0.25], ["As", "2b", 0, 0, 0.5], ["As", "2d", 0, 0.5, 0.75], ["O", "8i", 0.1871, 0, 0.6855], ["O", "8i", 0.3095, 0, 0.0656]], "relaxed_in": "r²SCAN+U (U = 2.5 eV on Fe)", "starting_structure": "a calculated one from the Alexandria database"}, "values": {"static_permittivity": 19.2, "electronic_permittivity": 4.14, "ionic_permittivity": 15.0, "refractive_index": 2.03, "principal_refractive_indices": [1.977, 1.977, 2.143], "birefringence": 0.166, "reflectance_below_the_gap": 0.116, "electronic_polarisability_Å3_per_formula_unit": 16.4, "static_permittivity_tensor": [[15.8, 0, 0], [0, 15.8, 0], [0, 0, 26.0]], "electronic_permittivity_tensor": [[3.91, 0, 0], [0, 3.91, 0], [0, 0, 4.59]], "born_charges_e": [{"site": "Fe", "mean": 4.35, "tensor": [[4.32, 0, 0], [0, 4.32, 0], [0, 0, 4.39]]}, {"site": "Sc", "mean": 4.15, "tensor": [[4.34, 0, 0], [0, 4.34, 0], [0, 0, 3.79]]}, {"site": "As1", "mean": 3.87, "tensor": [[3.28, 0, 0], [0, 3.28, 0], [0, 0, 5.06]]}, {"site": "As2", "mean": 4.08, "tensor": [[3.76, 0, 0], [0, 3.76, 0], [0, 0, 4.71]]}, {"site": "O1", "mean": -2.04, "tensor": [[-2.71, 0, -0.46], [0, -1.08, 0], [-0.41, 0, -2.32]]}, {"site": "O2", "mean": -2.08, "tensor": [[-2.94, 0, -0.68], [0, -1.12, 0], [-0.41, 0, -2.17]]}], "infrared_active_frequencies_cm-1": [129, 129, 152, 216, 241, 288, 294, 320, 327, 434, 451, 525, 767, 836, 839, 912], "permittivity_that_each_adds": [1.35, 4.19, 0.02, 4.1, 1.48, 1.47, 0.96, 0.0, 0.13, 0.03, 0.22, 0.0, 0.75, 0.2, 0.07, 0.06], "other_optical_frequencies_cm-1": [93, 215, 222, 357, 373, 489, 862, 929], "highest_polar_longitudinal_frequency_cm-1": 962}, "ground_state": {"method": "r²SCAN+U", "program": "dft", "energy_above_hull_meV_per_atom": 54, "magnetic_order": "antiferromagnetic"}, "notes_on_the_results": {"notes": ["Of the 15.0 that the ions add to the mean permittivity, 4.19 comes from the vibration at 129 cm⁻¹ (kinetic energy 76% Fe and 12% O), 4.10 from that at 216 cm⁻¹ (49% Fe, 26% O, 14% As and 10% Sc) and 1.48 from that at 241 cm⁻¹ (38% As, 32% O and 29% Sc). The lowest vibration that adds 0.1 or more is at 129 cm⁻¹ (71% O and 20% Fe), and adds 1.35. The polar vibrations' mean frequency, weighted by what each adds and taken over inverse squares, is 177 cm⁻¹.", "The lowest optical vibration's kinetic energy is 100% O, and the highest one's 100% O.", "For comparison, the crystal was relaxed again and calculated wholly in PBEsol, with a U of 3.5 eV on Fe. Its volume there is the same. Its gap on the k-mesh is then 2.19 eV. That gives a mean electronic permittivity of 5.22 and a static one of 20.0, with the lowest vibration at 82 cm⁻¹. That relaxation, and any run in PBEsol with phonons or Berry phases, count in this record's times, but not in its values."]}, "run_times": {"this_property": ["r²SCAN+U finite-difference Γ-point phonons with their ground state (24 atoms, 48 k-points, spin-polarised): 8.7 min on 16 vCPUs (Intel Xeon).", "r²SCAN+U single point with Berry-phase polarisation, 21 runs (24 atoms, 108 k-points, spin-polarised): 17 to 46 s each on 16 vCPUs, summing to 12 min.", "HSE06 single point (24 atoms, 18 k-points, spin-polarised): 42 s on 16 vCPUs (AMD EPYC).", "HSE06 DFPT permittivity and Born charges with their ground state (24 atoms, 18 k-points, further k-points of its own for the field's response, spin-polarised): 3.6 min on 32 vCPUs (AMD EPYC).", "PBEsol+U single point (24 atoms, 32 k-points, spin-polarised): 22 s on 4 vCPUs (AMD EPYC).", "PBEsol+U single point (24 atoms, 144 k-points, spin-polarised): 27 s on 16 vCPUs (Intel Xeon).", "PBEsol+U relaxation (24 atoms, 32 k-points, spin-polarised, 6 steps): 14 s on 16 vCPUs (AMD EPYC).", "PBEsol+U single point with band energies, 2 runs (24 atoms, 144 k-points, spin-polarised): 26 s (bands at 12 k-points) and 41 s (bands at 64 k-points) on 16 vCPUs (AMD EPYC).", "PBEsol+U DFPT Γ-point phonons, permittivity and Born charges with their ground state (24 atoms, 48 k-points, further k-points of its own for the field's response, spin-polarised): 2.1 min on 16 vCPUs (AMD EPYC).", "Together these used 8.6 vCPU-hours."]}}